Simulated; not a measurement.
{"formula": "BaYb2CuO5", "space_group": "Pnma", "property": "a calculation that gave no result", "of": "relaxed structure and ground state", "method": {"name": "rev-vdW-DF2", "program": "VASP 6.6.1", "in_general": "The crystal is relaxed with density functional theory in VASP, a plane-wave PAW code, using rev-vdW-DF2, a nonlocal van der Waals functional, with spin. DFT starts from a learned potential's guess (PET-MAD or PET-OMat) where that lies near the starting structure, and from the starting structure too where the guess goes far. A few collinear magnetic orders are tried wherever a moment survives, and the relaxation keeps the starting symmetry unless such an order lowers it. All this is at 0 K, for perfectly ordered crystals, without zero-point energy, spin–orbit coupling or a Hubbard U. VASP gives the energies, forces and stresses, and our own optimiser moves the atoms and the cell, with the stress corrected for the finite cutoff."}, "notes": ["Its times may leave out other runs that it had begun."], "structure": {"relaxed_in": null, "starting_structure": "a measured one from the Crystallography Open Database", "before_relaxation": {"space_group": "Pnma", "cell": {"a": 12.065, "b": 5.615, "c": 7.057}, "sites": [["Ba", "4c", 0.0952, 0.25, 0.0708], ["Yb", "4c", 0.2116, 0.25, 0.6176], ["Yb", "4c", 0.4262, 0.25, 0.8972], ["Cu", "4c", 0.3406, 0.25, 0.2874], ["O", "4c", 0.3989, 0.25, 0.5847], ["O", "8d", 0.0671, 0.5065, 0.6649], ["O", "8d", 0.2279, 0.0025, 0.3594]]}}, "notes_on_the_results": {"notes": ["It was stopped before it finished."]}, "run_times": {"this_calculation": ["The learned potential PET-MAD, first guess at the structure, which DFT may not use (36 atoms): 11 s on 4 vCPUs (Intel Xeon).", "VASP, rev-vdW-DF2 single point (36 atoms, 12 k-points, spin-polarised, light settings): 81 min on 32 vCPUs (AMD EPYC).", "The learned potential PET-OMat, finite-difference Hessian to precondition DFT's relaxation (36 atoms): 14 s on 4 vCPUs (Intel Xeon).", "VASP, rev-vdW-DF2 relaxation, unfinished (36 atoms, 48 k-points, spin-polarised): 5.0 h on 32 vCPUs (AMD EPYC).", "Together these used 203 vCPU-hours."]}}